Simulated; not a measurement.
{"formula": "Cs3Na2I3Br2", "space_group": "I4/mmm", "property": "refractive index and optical absorption", "method": {"name": "r²SCAN+rVV10 by independent particles, moved to HSE06's gap, without excitons, local fields, phonons or spin–orbit coupling", "program": "dft", "known_error": "In our tests on 54 crystals with direct gaps over 1.2 eV, it missed the refractive index measured below the gap by 3% on average, while Abbe numbers were about a quarter too high, and absorption near the edge was often only half the measured."}, "notes": ["If p, d or f levels of I form a band edge, spin–orbit coupling mixes them, which can shrink the spread between polarisations.", "The onsets rest on HSE06's gap, which is too narrow in such halides, and leave out excitons, which lower a real edge and so take back part of that error. In our tests on five, that gap lay from 1.5 eV under the measured edge of absorption to 0.3 above it.", "The remaining notes are on the crystal's structure and ground state.", "The gap of a halide in r²SCAN+rVV10 is typically 25 to 35% too narrow, by our tests.", "With spin–orbit coupling a gap in r²SCAN+rVV10 is usually too narrow, so it needn't be nearer the real one than the gap without."], "caution": "Some of these results are doubtful; see the notes after them.", "values": {"refractive_index_at_long_wavelengths": 1.69, "electronic_permittivity": 2.86, "refractive_index_at_589_nm": 1.73, "birefringence_at_long_wavelengths": 0.002, "birefringence_at_589_nm": 0.001, "abbe_number": 28, "onset_of_direct_absorption_at_1_per_μm_eV": 4.88, "onset_above_band_gap_eV": 0.24, "onset_of_direct_absorption_at_10_per_μm_eV": 5.62, "direct_absorption_at_589_nm_per_μm": 0, "efficiency_of_an_ideal_solar_cell_0.5_μm_thick_by_direct_absorption_percent": 0.0}, "structure": {"cell": {"a": 5.483, "c": 29.711}, "sites": [["Cs", "2a", 0, 0, 0], ["Cs", "4e", 0, 0, 0.3634], ["Na", "4e", 0, 0, 0.2245], ["I", "2b", 0, 0, 0.5], ["I", "4e", 0, 0, 0.1241], ["Br", "4d", 0, 0.5, 0.25]], "relaxed_in": "r²SCAN+rVV10", "starting_structure": "a calculated one from the Alexandria database"}, "ground_state": {"method": "r²SCAN+rVV10", "program": "dft", "energy_above_hull_meV_per_atom": 61, "magnetic_order": "none"}, "notes_on_the_results": {"notes": ["Every transition is moved up by 0.48 eV, which makes the least direct gap 4.65 eV, as in HSE06. That is also its band gap.", "The transition across r²SCAN+rVV10's least direct gap, at Γ, is allowed: its Kane energy 2|p|²/m is 1.16 eV, as a mean over polarisations (1.7 across c and 0.00 along c). That is summed over the 2 transitions within about 0.03 eV of the lowest.", "Some polarisation reaches 1 per μm at 4.81 eV, and at 4.90 eV all of them do, a spread of 0.09 eV. By axis, it is first reached at 4.81 eV across c and 4.90 eV along c.", "Up to 12 eV, the mean ε₂, smoothed by 0.1 eV, has peaks of 3.8 at 6.7 eV, 3.6 at 7.4 eV, 3.9 at 8.0 eV and 3.9 at 8.7 eV.", "Spin–orbit coupling, which is left out, narrows the least direct gap by 0.34 eV, and may move the onsets by as much."]}, "run_times": {"this_property": ["HSE06 single point with band energies (10 atoms, 25 k-points, bands at 4 k-points): 27 s on 16 vCPUs (Intel Xeon).", "r²SCAN+rVV10 single point with independent-particle optics (10 atoms, 49 k-points, 129 bands, k·p interpolation between the k-points): 1.9 min on 4 vCPUs (Intel Xeon).", "r²SCAN+rVV10 single point with independent-particle optics (10 atoms, 49 k-points, 1 k-point for the optics, 33 empty bands): 55 s on 4 vCPUs (Intel Xeon).", "Together these used 18 vCPU-minutes."]}}